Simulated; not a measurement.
{"film": "Mo", "face": "Mo(110)", "precursor": "Mo(CO)6", "co_reactants": ["O3"], "about": "A calculated cycle of thermal atomic layer deposition (ALD), in growth on one face of the film itself, so it says nothing of nucleation on another material. Its values are calculated, and use a measurement only where they say so. The precursor and the process may never have been tried, and volatility wasn't calculated. * marks an adsorbed species, (g) a gas and (s) a solid. Formulas show which atoms are joined, and no multiple bonds.", "caveat": "In rev-vdW-DF2's tests of this slab with Cl, CO and an adatom, a finer k-mesh than the energies' moved an energy of adsorption by up to 0.03 eV (1.5%), a wider cell (where the site was the same) by 0.02 eV (0.8%), and more held layers by 0.02 eV (0.9%), where the percentages are of those energies' mean size.", "series": ["Thermal ALD on Mo(110) with O3, in which the metal's precursor changes", "Thermal ALD on Mo(110) from Mo(CO)6, in which the co-reactant changes", "Thermal ALD from Mo(CO)6 and O3, in which the film or its face changes"], "conditions": "Mo(CO)6 at 10 Pa for 2 s, then O3 at 100 Pa for 10 s, each followed by 5 s in vacuum.", "method": {"slab": "The slab was cut from the crystal at rev-vdW-DF2's lattice (a = 3.149 Å), and is 6.7 Å thick, with its lowest 50% of atoms held.", "dft": "Plane-wave PAW DFT in our DFT code. Each adsorbed fragment and each step was calculated alone on a slab about 11 to 14 Å wide. Learned potentials proposed poses and paths, and rev-vdW-DF2 gave the structures and the adsorbates' harmonic vibrations. r²SCAN+rVV10, optB88-vdW and RPBE are single points on those. optB88-vdW is close kin to rev-vdW-DF2, so their agreement shows little. RPBE has no dispersion, and can leave a molecule unbound on those structures, which acts as a false barrier to its landing, so its kinetics means little for bulky precursors.", "network": "The steps were listed by rule: the loss of each ligand, the scissions of small fragments, chosen transfers of H and of ligands, and the ways to volatile products. A step outside that list may be faster. A metal complex or silane that any of our cycles doses is taken only in the pose in which it lands, even where a step makes it on the face. Some have a form that is lower by 0.2 to about 2 eV, so such a step can be far too slow. No step here joins C* to C2*, which can matter. ", "rates": "Harmonic transition-state theory, on the adsorbates' own modes less a saddle's lowest, with those under 50 cm⁻¹ raised to that, and ideal gases with their full entropy. There's no tunnelling, and equivalent paths count once. Diffusion and a molecule's landing in its adsorbed state are assumed to have no barrier. An atom joins or leaves a solid, with no barrier, as a bare adatom. On a flat face a lone one usually lies well above the solid, so the last ligand may leave more easily at a real step or island. A metal atom can also do so with one of the face's O, as at a kink, and in a further run with one halogen. Either can give etching, which may or may not be real. Where DFT's layers of a compound film's own elements, or of Al or Zn, gather into islands, atoms also pass straight between those and the solids, which can speed etching as well as growth, though a step's values are a lone adatom's. Other atoms first have to leave theirs.", "simulation": "Our own mean-field rate equations, with 15 sites a nm² and nothing fitted to measurements, ran from the clean face for up to 100 cycles. Residues can go on building up for thousands, so even a growth that isn't marked as still changing may later fall, or stop. By-products never return, one with a metal, Si or B but no C or H leaves no faster than its vapour pressure in that functional allows (where it isn't also a reactant, and the calculated solids and 100 Pa of O2 can make it up; RPBE's is often many powers of ten above the others', and can give false etching), and the face keeps its structure. In a cycle, residues stay on top and block the face, and a solid that their chemical potentials favour is only noted. The precursor was also run by itself, on the steps that all its cycles on this face share, and once more with its metal's carbides, nitrides, oxides and phosphides free to grow and one atomic layer of the film within reach. Any carbon of its own can also become graphite, with no barrier, in a third such run, and in no other. In those three its own O, and its N except on a nitride, are crowded as its other fragments are. No other solid has a surface of its own, so the model can miss the growth of an oxide that ends a real window. The cycles ended sooner only where they repeated exactly, or were very slow to integrate. Any others are marked as still changing if their deposit varied by over 5% plus 0.005 atoms a nm² in the last 30, unless they swing. A swing's mean can depend on the time steps. Bare foreign adatoms that are under 1e-20 a site name no solid, unless the face also holds islands of them, or bare carbon chains.", "crowding": "A fragment's binding weakens as in DFT's layers of it, or of one with the same two or more atoms other than H, and steeply beyond the densest, which a small cell can make too sharp for a large ligand. Any other, and NH3, is raised by the layer's spreading pressure times its van der Waals footprint, and if it's volatile by at most its binding. Any attraction in DFT's layers is left out, unless single atoms gather into islands. A gas with a calculated vapour pressure counts as volatile above 1e-4 Pa, a sharp switch that can itself start or stop the growth. Only this cycle's own layers lend their curves, so another cycle on this face may crowd the same fragment differently. A molecule that may lie on top of the layer takes almost no room, so one that evaporates slowly can pile up past a layer. A metal complex's saddle is raised as its reactants are, and any other by the mean of its two sides. There are no hydrogen bonds between unlike species, so NH3 and H2O are hindered too much. In 5678 of our rev-vdW-DF2 calculations of a fragment or a saddle in a layer of another, made after this rule was chosen, the mean rise was 0.52 eV, and 0.80 eV by this rule, whose mean error was 0.50 eV (77% of the rises' mean size). 40% of those layers were of O, CO, Cl or F, and 75% on pure metals. A full layer can jam, since a step's products need their whole size in it, which can give a false lack of growth. Growth can be very sensitive to those sizes: making one residue 7% smaller cut one cycle's a hundredfold, and giving fragments that differ only in H their own sizes, in place of one, moved some onsets by over 200 K, in several functionals alike. The model also assumes that H crowds only H, that bare metal atoms crowd only each other, that a co-reactant's own O, N, halogen, Si, B, Al or Zn species crowd only each other (but for O beside a halide or oxide precursor), and that all the rest crowd each other. In DFT's layers those groups do crowd each other. The assumption stands in for a real layer's defects and for reactions on top of it, so the groups' amounts can add up to more than a real face holds. One further run has a single group."}, "checks_against_measurements": ["This model missed our pass mark against published processes (70% of each outcome right, and temperatures within 50 K, better than guessing their median and 75% in order). So did an earlier version, whose cases guided its changes. It ran at its own doses, on flat faces, and is fitted to no case, but wasn't built blind to any. Growth counted, self-limited or not, at any temperature that the paper tried, unless one foreign solid stayed favoured. The figures are rev-vdW-DF2's. Its new cases are too few for a pass. Of 6 processes that grew the metal, it grew it in 3, but all of those are just old cases with one more dose. In 6 that grew an oxide or a nitride, it grew no metal, but nothing else either. For 7 precursors, its temperatures of decomposition were a mean 219 K from the published ones (42% of the absolute temperature; +162 K with its sign), or 120 K (23%; +40 K) if their carbon can become graphite, against 85 K for guessing their median. Many of the published ones are only upper bounds, and one is disputed. On the old cases, which are no test of the changes, it grew the metal in 19 of the 24 that did (RPBE in 4, and rev-vdW-DF2 in 2 if every adsorbate crowds every other), and wrongly in 3 of the 11 that didn't. It was off by 78 K (16%; +58 K) in 18 lowest reported temperatures of growth, against 47 K for guessing, and by 267 K (50%; +255 K) in 8 of decomposition, or 126 K (24%; +37 K) with graphite, against 86 K. Temperatures outside 50 to 650 °C count as those ends, and without graphite 9 of the 15 precursors didn't decompose below 650 °C. Most of the processes that grew the metal burn the ligands of Ru, Rh or Ir, and none confirms the model's growth from a chloride, or of a silicide or an aluminide.", "The model also missed our pass mark on published processes for Co, Cu, Ni, Pt, W and four nitrides, with no silicide or aluminide among them. They were listed beforehand, but the model was then changed after runs on closely related cycles, and a few weren't calculated. In rev-vdW-DF2 it grew the metal in 13 of 15 that did (7 if every adsorbate crowds every other, and 4 in RPBE), though two of those were only a Cu precursor's own decomposition. The count stayed at 13 until more of nitrogen's steps were added, which made it 14, but that came after these results had been seen, so the gain is no test. It grew the metal in just 2 of 12 more that had been set aside as poorer tests. It grew a conducting nitride in 2 of 10 that did, and only from 450 °C. Of 28 that gave an oxide, another nitride or nothing, it wrongly grew the conductor in 11 (4 with that crowding), and nothing in 14. With O₂ or O₃ as the only co-reactant, all 12 processes of Co, Cu, Ni and W really gave oxides, but it gave the metal in 7. It was off by a mean 122 K (23% of the absolute temperature; +89 K with its sign) in 11 lowest reported temperatures of growth, most of all on the nitrides, against 79 K for guessing their median. In 11 temperatures of decomposition, many only bounds and none on Cu or Ni, it was off by 264 K (51%; +264 K), or 135 K (26%; +84 K) with graphite, against 66 K. Those figures count as 650 °C the 2 that didn't grow below that, and the 7 that didn't decompose (1 with graphite).", "Against the tabulated enthalpies of 26 whole reactions of 12 precursors (halides, carbonyls and RuO₄), for each molecule of precursor, the mean absolute error was 1.57 eV (47% of the mean size) in rev-vdW-DF2, 1.59 (47%) in r²SCAN+rVV10, 1.94 (57%) in optB88-vdW and 1.76 (52%) in RPBE. Every one was too far uphill in every method, so the methods' spread doesn't show this error. VASP repeated three of them in all but RPBE, and was a further 0.05 to 0.36 eV uphill (2% to 13% of the error). In rev-vdW-DF2, 93 differences between them of over 0.3 eV (5.1 on average) were 15% off, and 95% had the right sign. So rev-vdW-DF2 missed our pass mark (0.5 eV and 15%). For 3 that burn two precursors' ligands, the mean absolute error was 5.53 eV (8.9% of the mean size) in rev-vdW-DF2, 4.46 (7.1%) in r²SCAN+rVV10, 5.67 (9.1%) in optB88-vdW and 4.88 (7.8%) in RPBE. So rev-vdW-DF2 missed our pass mark (the same).", "Against 15 barriers of small molecules on Ru, Rh, Ir and NiAl, derived from measurements (three are those of functionals that match molecular beams, one of them RPBE), the mean absolute error was 0.41 eV (46% of the mean size) in rev-vdW-DF2, 0.50 (55%) in r²SCAN+rVV10, 0.35 (39%) in optB88-vdW and 0.16 (18%) in RPBE. On average rev-vdW-DF2 put the 7 from the gas 0.56 eV (77%) too low, the 5 splittings on the surface 0.29 eV (31%) too low and the 3 recombinations 0.28 eV (22%) too high. In rev-vdW-DF2, 29 differences between them of over 0.2 eV (0.87 on average) were 58% off, and 86% had the right sign. So rev-vdW-DF2 missed our pass mark (0.2 eV and 25%, with differences under 50% off and 85% right in sign). RPBE met it. Trends between faces are barely tested. No measured case had a halogen, a precursor or a large ligand, or was on Mo or a silicide.", "Against 9 binding energies of H, O and small molecules on Ru, Rh and Ir, derived from measurements, the mean absolute error was 0.33 eV (29% of the mean size) in rev-vdW-DF2, 0.49 (43%) in r²SCAN+rVV10, 0.33 (29%) in optB88-vdW and 0.29 (25%) in RPBE. In rev-vdW-DF2, all of them were too strong. RPBE's error is mostly that of NH₃ and two alkanes, which it binds too weakly or not at all. In rev-vdW-DF2, 7 differences between them of over 0.2 eV (0.61 on average) were 25% off, and 100% had the right sign. So rev-vdW-DF2 missed our pass mark (0.2 eV and 25%, with differences under 50% off and 85% right in sign). Trends between faces are barely tested. No measured case had a halogen, a precursor or a large ligand, or was on Mo or a compound."], "this_network": {"fragments": 18, "steps": {"with a saddle": 16, "dropped, since a fragment of theirs falls apart by itself": 1}, "layers": 4}, "how_steps_are_given": "Each functional's list is the reaction energy and the barrier (electronic, in eV), and log10 of the rate constant per second at 200, 300 and 400 °C. All are for the bare face, and count from reactants that lie apart, so crowding changes them. A rate is the constant times each reactant's coverage, and a landing's is for one site at its dose's pressure. The bonds and the prefactor are rev-vdW-DF2's, and the prefactor goes with the electronic barrier at 300 °C. The lists of fastest steps rank only scissions, chosen transfers and desorption, and not additions or most other reverse steps, which may be faster.", "cycle": {"simulation": "rev-vdW-DF2's at 100 °C", "outcome": "self-limited growth, with solid MoO2 favoured", "its last cycle's balance for each Mo atom, to two figures, without traces but with side reactions, which an endless supply of gas can make huge": "Mo(CO)6(g) + 8.6e+06 O3(g) → Mo(s) + 4.8 CO2(g) + 1.2 CO(g) + 1.3e+07 O2(g)", "route": "One closed route along that cycle's net flows, for one unit of Mo. Others run beside it, so its net reaction needn't be the balance.", "net": {"reaction": "Mo(CO)6(g) + 2 O3(g) → Mo(s) + 6 CO2(g)", "electronic energy, and free energy at 200, 300 and 400 °C with each gas at 1 bar, in eV": {"rev-vdW-DF2": [-16.71, -18.09, -18.4, -18.71], "r²SCAN+rVV10": [-17.73, -19.11, -19.42, -19.73], "optB88-vdW": [-16.53, -17.91, -18.23, -18.53], "RPBE": [-16.78, -18.15, -18.47, -18.77]}, "agreement": "The functionals agree on the sign at 300 °C, where they differ by up to 1.19 eV, or 6% of its mean size.", "by_other_methods": {"about": "Enthalpy at 298 K, partly from measurement. The gases and the solid's free atoms are in each method, in Gaussians, with rev-vdW-DF2's vibrations. The atoms condense by their elements' measured enthalpies of sublimation (CRC Handbook, 2000), and a compound forms from its elements in rev-vdW-DF2. It has no spin–orbit coupling, whose lowering of a heavy atom would put deposition further downhill. No rate or simulation uses it. Against the tabulated enthalpies of 12 reductions of gaseous halides and oxides by H₂, the mean absolute error was 0.46 eV (20% of the mean size) in ωB97M-V, 0.55 (23%) in ωB97M(2) and 0.35 (15%) in CCSD(T). So ωB97M-V missed our pass mark (0.5 eV and 15%). On the 26 reactions by which the slabs' methods were checked, the mean absolute error was 0.72 eV (21% of the mean size) in ωB97M-V, 0.85 (25%) in ωB97M(2) and 0.32 (9.4%) in CCSD(T). On the 3 that burn ligands, the mean absolute error was 1.68 eV (2.7% of the mean size) in ωB97M-V, 1.68 (2.7%) in ωB97M(2) and 0.32 (2.1%) in CCSD(T) (on the 1 that gave a value). No scored case had Rh or Ir.", "enthalpy_at_25_°C_eV": {"CCSD(T)": -17.82, "ωB97M-V": -18.95, "ωB97M(2)": -18.1}}}, "doses": [{"dose": "Mo(CO)6", "sum": "Mo(CO)6(g) + 2 O* → Mo(CO)4* + 2 CO2(g)", "steps": [{"step": "Mo(CO)6(g) → Mo(CO)6*", "rev-vdW-DF2": [-4.69, 0.0, 3.7, 3.7, 3.6], "r²SCAN+rVV10": [-5.26, 0.0, 3.7, 3.7, 3.6], "optB88-vdW": [-4.4, 0.0, 3.7, 3.7, 3.6], "RPBE": [-2.05, 0.0, 3.7, 3.7, 3.6]}, {"step": "Mo(CO)6* → Mo(CO)5* + CO*", "rev-vdW-DF2": [-1.43, 0.08, 11.8, 12.0, 12.1], "r²SCAN+rVV10": [-1.57, 0.11, 11.6, 11.8, 11.9], "optB88-vdW": [-1.34, 0.03, 12.4, 12.5, 12.5], "RPBE": [-1.26, 0.0, 13.0, 13.1, 13.1], "bonds_at_the_saddle": "Mo–C 2.73 Å", "log10_prefactor": 12.7}, {"step": "Mo(CO)5* → Mo(CO)4* + CO*", "rev-vdW-DF2": [-0.79, 0.39, 8.1, 8.9, 9.4], "r²SCAN+rVV10": [-1.03, 0.36, 8.5, 9.2, 9.7], "optB88-vdW": [-0.76, 0.36, 8.4, 9.1, 9.6], "RPBE": [-0.68, 0.33, 8.8, 9.5, 9.9], "bonds_at_the_saddle": "Mo–C 3.11 Å", "log10_prefactor": 12.3}, {"step": "CO* + O* → CO2*", "times": "2", "rev-vdW-DF2": [1.47, 1.74, -5.9, -2.7, -0.4], "r²SCAN+rVV10": [1.56, 1.86, -7.2, -3.8, -1.3], "optB88-vdW": [1.51, 1.76, -6.1, -2.8, -0.5], "RPBE": [1.58, 1.77, -6.2, -2.9, -0.6], "bonds_at_the_saddle": "C–O 1.66 Å", "log10_prefactor": 12.6}, {"step": "CO2* → CO2(g)", "times": "2", "rev-vdW-DF2": [1.55, 1.55, 0.1, 3.0, 5.0], "r²SCAN+rVV10": [1.77, 1.77, -2.2, 1.0, 3.3], "optB88-vdW": [1.54, 1.54, 0.2, 3.1, 5.1], "RPBE": [0.58, 0.58, 10.5, 11.6, 12.3], "log10_prefactor": 16.7}]}, {"dose": "O3", "sum": "Mo(CO)4* + 2 O3(g) → Mo(s) + 4 CO2(g) + 2 O*", "steps": [{"step": "Mo(CO)4* → Mo(CO)3* + CO*", "rev-vdW-DF2": [0.22, 0.37, 8.9, 9.6, 10.1], "r²SCAN+rVV10": [0.22, 0.4, 8.6, 9.3, 9.9], "optB88-vdW": [0.22, 0.32, 9.4, 10.0, 10.5], "RPBE": [0.12, 0.19, 10.8, 11.2, 11.4], "bonds_at_the_saddle": "Mo–C 3.47 Å", "log10_prefactor": 12.9}, {"step": "Mo(CO)3* → Mo(CO)2* + CO*", "rev-vdW-DF2": [0.35, 0.42, 8.8, 9.6, 10.2], "r²SCAN+rVV10": [0.37, 0.45, 8.4, 9.3, 9.9], "optB88-vdW": [0.32, 0.38, 9.2, 9.9, 10.4], "RPBE": [0.21, 0.29, 10.2, 10.7, 11.1], "bonds_at_the_saddle": "Mo–C 2.82 Å", "log10_prefactor": 13.3}, {"step": "Mo(CO)2* → Mo(CO)* + CO*", "rev-vdW-DF2": [0.5, 0.5, 8.6, 9.3, 9.9], "r²SCAN+rVV10": [0.55, 0.55, 8.2, 9.3, 9.9], "optB88-vdW": [0.44, 0.44, 9.0, 9.7, 10.2], "RPBE": [0.39, 0.39, 8.8, 9.6, 10.1], "bonds_at_the_saddle": "Mo–C 3.05 Å", "log10_prefactor": 13.7}, {"step": "O3(g) → 3 O*", "times": "2", "note": "No minimum was found for O3*, whose pieces stand for it.", "rev-vdW-DF2": [-14.06, 0.0, 5.1, 5.0, 5.0], "r²SCAN+rVV10": [-15.0, 0.0, 5.1, 5.0, 5.0], "optB88-vdW": [-14.25, 0.0, 5.1, 5.0, 5.0], "RPBE": [-12.78, 0.0, 5.1, 5.0, 5.0]}, {"step": "Mo(CO)* → Mo* + CO*", "rev-vdW-DF2": [0.2, 0.2, 11.1, 11.5, 11.8], "r²SCAN+rVV10": [0.17, 0.2, 10.9, 11.4, 11.7], "optB88-vdW": [0.16, 0.16, 11.9, 12.1, 12.3], "RPBE": [0.12, 0.12, 12.6, 12.9, 13.1], "bonds_at_the_saddle": "Mo–C 2.77 Å", "log10_prefactor": 13.3}, {"step": "CO* + O* → CO2*", "times": "4", "values": "as above"}, {"step": "CO2* → CO2(g)", "times": "4", "values": "as above"}, {"step": "Mo* → Mo(s)", "reaction_energy_eV": {"rev-vdW-DF2": -1.12, "r²SCAN+rVV10": -1.18, "optB88-vdW": -1.03, "RPBE": -0.99}}]}]}, "competing_reactions": {"fastest_steps_of_each_reactant_and_ligand": {"Mo(CO)6*": [{"step": "Mo(CO)6* → Mo(CO)5* + CO*", "values": "as above"}, {"step": "Mo(CO)6* + O* → Mo(CO)5* + CO2*", "rev-vdW-DF2": [0.05, 1.72, -4.8, -1.6, 0.7], "r²SCAN+rVV10": [-0.01, 1.87, -6.4, -2.9, -0.4], "optB88-vdW": [0.17, 1.68, -4.4, -1.2, 1.0], "RPBE": [0.32, 1.51, -2.5, 0.3, 2.3], "bonds_at_the_saddle": "Mo–C 3.30 Å, C–O 1.74 Å", "log10_prefactor": 13.5}, {"step": "Mo(CO)6* → Mo(CO)6(g)", "rev-vdW-DF2": [4.69, 4.69, -30.9, -22.1, -16.0], "r²SCAN+rVV10": [5.26, 5.26, -37.0, -27.2, -20.3], "optB88-vdW": [4.4, 4.4, -27.9, -19.6, -13.8], "RPBE": [2.05, 2.05, -2.9, 1.0, 3.8], "log10_prefactor": 19.1}], "CO*": [{"step": "CO* → C* + O*", "rev-vdW-DF2": [-1.73, 0.83, 3.9, 5.4, 6.4], "r²SCAN+rVV10": [-1.88, 0.9, 3.1, 4.7, 5.8], "optB88-vdW": [-1.71, 0.82, 4.0, 5.4, 6.4], "RPBE": [-1.4, 1.03, 1.8, 3.6, 4.9], "bonds_at_the_saddle": "C–O 1.88 Å", "log10_prefactor": 12.7}, {"step": "CO* → CO(g)", "rev-vdW-DF2": [1.97, 1.97, -4.7, -1.1, 1.4], "r²SCAN+rVV10": [2.17, 2.17, -6.7, -2.8, -0.1], "optB88-vdW": [1.91, 1.91, -4.0, -0.5, 1.8], "RPBE": [1.45, 1.45, 0.9, 3.5, 5.3], "log10_prefactor": 16.2}]}, "the_precursor_alone": {"about": "One dose and purge of the precursor on the clean face at 400 °C, in rev-vdW-DF2's simulation.", "gases_given_off_less_taken_up_per_nm2": {"CO(g)": 100000, "Mo(CO)6(g)": -17000, "CO2(g)": 0.017}, "left_on_each_nm2": {"O*": 7.1, "C2*": 3.3, "C*": 0.6}, "one_of_its_routes": "Mo(CO)6(g) → Mo(s) + 6 CO(g)", "steps": [{"step": "Mo(CO)6(g) → Mo(CO)6*", "values": "as above"}, {"step": "Mo(CO)6* → Mo(CO)5* + CO*", "values": "as above"}, {"step": "Mo(CO)5* → Mo(CO)4* + CO*", "values": "as above"}, {"step": "Mo(CO)4* → Mo(CO)3* + CO*", "values": "as above"}, {"step": "Mo(CO)3* → Mo(CO)2* + CO*", "values": "as above"}, {"step": "Mo(CO)2* → Mo(CO)* + CO*", "values": "as above"}, {"step": "Mo(CO)* → Mo* + CO*", "values": "as above"}, {"step": "CO* → CO(g)", "times": "6", "values": "as above"}, {"step": "Mo* → Mo(s)", "values": "as above"}]}, "by_thermodynamics": {"about": "Each reactant's most favourable overall reaction by itself or with the film, whatever its rate, among the calculated solids and this network's gases, by rev-vdW-DF2's free energy at 300 °C.", "Mo(CO)6": {"reaction": "14 Mo(s) + Mo(CO)6(g) → 6 Mo2C(s) + 3 MoO2(s)", "electronic energy, and free energy at 200, 300 and 400 °C with each gas at 1 bar, in eV": {"rev-vdW-DF2": [-12.88, -11.18, -10.78, -10.4], "r²SCAN+rVV10": [-13.41, -11.72, -11.31, -10.93], "optB88-vdW": [-13.02, -11.33, -10.93, -10.54], "RPBE": [-7.84, -6.15, -5.75, -5.36]}, "agreement": "The functionals agree on the sign at 300 °C, where they differ by up to 5.56 eV, or 57% of its mean size."}, "O3": {"reaction": "3/2 Mo(s) + O3(g) → 3/2 MoO2(s)", "electronic energy, and free energy at 200, 300 and 400 °C with each gas at 1 bar, in eV": {"rev-vdW-DF2": [-10.72, -9.65, -9.43, -9.23], "r²SCAN+rVV10": [-11.53, -10.45, -10.24, -10.03], "optB88-vdW": [-11.21, -10.13, -9.92, -9.71], "RPBE": [-9.26, -8.18, -7.97, -7.76]}, "agreement": "The functionals agree on the sign at 300 °C, where they differ by up to 2.27 eV, or 24% of its mean size."}}, "decomposition_in_the_gas": {"method": "Single points in Gaussian bases in our DFT code, on PBE0-D3(BJ) structures, for the single steps that a search with the learned potential OrbMol-v2 found likeliest. Saddles have transition-state theory's rates, and bonds that break without one a ceiling, from rejoining at every collision. The rates are for 10 Pa of the vapour in 100 Pa of N2, and are forward ones alone, so less is lost where the products rejoin. Surfaces, chains and routes of several steps aren't counted, and can be far faster. Against 5 measured rates of silanes' and aluminium alkyls' eliminations at high pressure, the rates were off by a mean factor of 18.1 in ωB97M-V, 19.8 in PBE0-D3(BJ) and 86.0 in r²SCAN-D4. As free-energy barriers, in ωB97M-V, 8 differences between them of over 0.2 eV (0.68 on average) were 29% off, and 100% had the right sign. So ωB97M-V missed our pass mark (tenfold, with differences under 50% off and 85% right in sign). No transition metal's rate was checked, nor the slowing at low pressure. These rates aren't in the simulation.", "Mo(CO)6": {"fastest_at_400_°C": "Mo(CO)6 → Mo(CO)5 + CO", "log10 of a ceiling on the calculated channels' forward rate per second at 200, 300 and 400 °C": {"ωB97M-V": [1.6, 4.4, 5.6], "PBE0-D3(BJ)": [0.0, 3.2, 5.1], "r²SCAN-D4": [0.0, 3.2, 5.1], "ωB97M(2)": [0.3, 3.5, 5.2], "CCSD(T)": [1.2, 4.1, 5.5]}}, "O3": {"fastest_at_400_°C": "O3 → O2 + O", "log10 of a ceiling on the calculated channels' forward rate per second at 200, 300 and 400 °C": {"ωB97M-V": [0.5, 1.8, 2.7], "PBE0-D3(BJ)": [0.5, 1.8, 2.7], "r²SCAN-D4": [-1.4, 0.2, 1.4], "ωB97M(2)": [0.3, 1.6, 2.5], "CCSD(T)": [-1.6, 0.1, 1.3]}}}}, "simulated_growth": {"about": "Simulated every 25 °C. Growth is the metal's atoms a nm² in the last cycle, and counts from 0.15. It's unlimited, as in chemical vapour deposition, if it's over 30 or if a dose of the precursor by itself still deposits over a quarter as much after 200 to 1,900 s of it, on the shared steps, which lack any traps or routes that this cycle's add. That deposit may then still be changing, by tenfold or more. What one reactant deposits otherwise is named at about that share, and etching is a net loss of the metal. Such rates assume an endless supply of gas. Self-limited growth needn't be saturated, since the cycle may clear the residues that stop a reactant by itself. A window is where growth is self-limited, the metal's share of the deposit is within 9 at.% of the film's, the precursor doesn't go on depositing with its residues, and no foreign solid is named. One is named only if it's favoured at the end of every dose (in unlimited growth, of the precursor's), among the elements and the incomplete set of compounds, nearly all binary, that were calculated. The face also has to hold over one atom a nm² of each of its foreign elements, even if only in whole ligands, so a solid may be favoured within a window too. Of several, the one that gains most for each of its atoms is named, though another may be more stable. Wherever growth passed those tests as self-limited, up to five cycles were also run with the precursor's dose 100 times as long, and likewise with that of any co-reactant with Al or Zn. The precursor's part of a deposit is its metal, and that co-reactant's is all the rest. Unless that part was then under 4.5 atoms a nm², or under 7.5 times the usual growth, whole runs followed with the dose 10 and 100 times as long, and one that swings gives its mean. A rise from one length to the next is steep if each usual dose's length adds over 0.15 atoms a nm², and over a quarter of the usual growth. Growth doesn't count as self-limited where that part passes 45 atoms a nm² (80 for the precursor on a metal, with a co-reactant of Si or B, or with one of Al or Zn where the precursor alone deposits under 0.15) with or after a steep rise, even if it then levels off. Where the hundredfold dose gave under 45, but over 13.5 and over 22.5 times the usual growth, a dose 1,000 times as long was run too, which counts only if its own rise is steep. All those runs start from the clean face, which a longer dose can poison sooner, so a rise can be missed. The amounts are given up to 400 °C, and not for the further runs. All four functionals put every checked deposition from a halide, a carbonyl or RuO4 too far uphill, by about half of its enthalpy's mean size, so a lack of growth, or etching, may be false even where they agree.", "doubt": "With O2 or O3 alone, all 12 checked published processes of Co, Cu, Ni and W gave oxides, which can't grow in these cycles, so the growth of metallic Mo is probably false. The precursor's carbon has no sink in the model's main runs, so any that stays shuts the face, and limits the growth by assumption. A lack of deposition by the precursor alone, or a window's upper end, is therefore no sign that it's stable. In the other limit, if its carbon can also become graphite with no barrier, which may be too easy, the precursor alone first goes on depositing at 125 °C in rev-vdW-DF2. Only bare C atoms and chains become graphite, so any other fragments can jam the face, and delay that by over 100 K. Near or below the simulated amounts of O*, DFT's layers rebuild the face or react, so their saturation is unsure, and a real face may go on reacting.", "rev-vdW-DF2": {"°C": [100, 150, 200, 250, 300, 350, 400], "Mo in a cycle": [2.3, 4.3, 70, 1200, 13000, 78000, 120000], "Mo from the precursor alone, with no sink for its carbon": [0.036, 1.8, 47, 840, 240, 1100, 2200], "the same if its residues can form solids": [0.04, 1.9, 55, 1000, 10000, 270, 140], "Mo from the precursor alone, if its residues can form solids, and its carbon graphite, with no barrier": [0.04, 1.9, 55, 1000, 10000, 270, 140], "atoms a nm² in a cycle with longer doses of Mo(CO)6": {"125 °C": {"times as long": [1, 10, 100], "Mo": [2.6, 4.4, 23]}}, "C left in broken ligands by its first dose": [0, 0.16, 3.0, 4.6, 4.6, 4.5, 7.1]}, "r²SCAN+rVV10": {"°C": [100, 150, 200, 250, 300, 350, 400], "Mo in a cycle": [2.3, 2.4, 7.5, 120, 1600, 13000, 62000], "Mo from the precursor alone, with no sink for its carbon": [0, 0.18, 5.0, 79, 850, 210, 1100], "the same if its residues can form solids": [0, 0.18, 5.0, 94, 1300, 9800, 1600], "Mo from the precursor alone, if its residues can form solids, and its carbon graphite, with no barrier": [0, 0.18, 5.0, 94, 1300, 9800, 1600], "C left in broken ligands by its first dose": [0, 0.096, 0.3, 2.7, 4.6, 4.5, 4.4]}, "optB88-vdW": {"°C": [100, 150, 200, 250, 300, 350, 400], "Mo in a cycle": [2.3, 9.3, 220, 3600, 36000, 130000, 74000], "Mo from the precursor alone, with no sink for its carbon": [0.1, 6.4, 170, 2700, 240, 1300, 2600], "Mo from the precursor alone, if its residues can form solids, and its carbon graphite, with no barrier": [0.1, 6.8, 180, 3000, 100, 32, 11], "C left in broken ligands by its first dose": [0, 0.42, 4.6, 4.6, 4.5, 7.0, 7.1]}, "RPBE": {"°C": [100, 150, 200, 250, 300, 350, 400], "Mo in a cycle": [110, 2600, 38000, 140000, 140000, 110000, 41000], "Mo from the precursor alone, with no sink for its carbon": [84, 1900, 130, 87, 83, 51, 91], "Mo from the precursor alone, if its residues can form solids, and its carbon graphite, with no barrier": [88, 1900, 140, 45, 22, 12, 7.6], "C left in broken ligands by its first dose": [0.14, 2.7, 2.3, 3.9, 3.9, 3.6, 3.5]}, "rev-vdW-DF2, if every adsorbate crowds every other": {"50 to 75 °C": "no growth of Mo, with solid MoO2 favoured", "100 °C": "no growth of Mo, with solid C favoured", "125 to 250 °C": "no growth of Mo, with solid MoO2 favoured", "275 to 300 °C": "no growth of Mo, with solid MoO2 favoured; the precursor by itself deposits more if its residues can form Mo2C", "325 to 650 °C": "no growth of Mo, with solid MoO2 favoured"}}, "one_simulated_cycle": {"about": "Cycle 3 of rev-vdW-DF2's simulation at 100 °C, on each nm². Only the largest amounts are given.", "doses": [{"dose": "Mo(CO)6", "gases_given_off_less_taken_up": {"CO2(g)": 8.5, "CO(g)": 2.6, "Mo(CO)6(g)": -2.3}, "left_after_its_purge": {"O*": 14, "Mo(CO)4*": 2.2}}, {"dose": "O3", "gases_given_off_less_taken_up": {"O2(g)": 30000000, "O3(g)": -20000000, "CO2(g)": 2.5}, "left_after_its_purge": {"O*": 16, "CO2*": 6.4}}]}, "simulated_window_up_to_400_°C": {"rev-vdW-DF2": "none", "r²SCAN+rVV10": "none", "optB88-vdW": "none", "RPBE": "none", "agreement": "No functional has one.", "rev-vdW-DF2, if every adsorbate crowds every other": "none", "self-limited growth, without the window's other conditions": {"rev-vdW-DF2": "50 to 125 °C", "r²SCAN+rVV10": "50 to 150 °C", "optB88-vdW": "50 to 100 °C", "RPBE": "none"}}}